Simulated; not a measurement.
{"formula": "EuCrO4(OH)", "space_group": "P2_1/c", "property": "orbital make-up of the electronic states", "method": {"name": "r²SCAN, with Löwdin's projections of the states", "program": "our DFT code", "known_error": "In our tests on 61 crystals, our DFT code and VASP agreed within 0.05 eV on a centre and 1 point on a share nine times in ten, but another choice of orbitals often changes a share by 10 to 60% of itself, and typically moves a centre by 0.1 eV, or by 0.3 for an early metal's d and 0.7 for a metal's p."}, "notes": ["Our DFT code projects the states on free atoms' orbitals, made orthogonal by Löwdin's method, and our own script averages over energy, so counts and shares are approximate.", "A shell's centre is the mean energy of the middle 80% of its filled states, over all its element's atoms, and its marks are the means around their 10% and 90% points. Its count includes its share of the bonds, so a formally empty shell has one too.", "What a shell has below the lowest energy that is counted, as in the 2s bands of N, O and F, is left out, so its count can be short.", "Energies are from the valence-band top, and states are counted down to −12 eV. A shell may have gaps between its marks, so its centre is a mean and needn't be a level. Weight in a distant band can pull a mark far out, and the centre too.", "The shares of the highest filled and the lowest empty state are means over any states that are degenerate with them. Those within 0.3 eV can differ, since a flatter band nearby can outweigh that state.", "The rest of the states lies in shells that aren't named, such as most elements' outer s, or in no orbital, as between the atoms. Most metals' empty p shells aren't projected on, so their neighbours' counts and shares take in part of that weight.", "The d shell of Eu is wide enough to take in part of the neighbours' states, so its weight in the filled states can be too high.", "These states are calculated without spin–orbit coupling, which would split Eu 4f.", "The remaining notes are on the crystal's structure and ground state.", "r²SCAN puts Eu's filled 4f levels too high, which narrows the gap of a compound of divalent Eu or closes it, and its volume can be 5% too small. It also binds trivalent Eu too weakly, by about 0.6 eV for each Eu atom beyond its usual error, in our test against measurement.", "Beside the open 4f shell of trivalent Ce, Eu or Yb, the gap in r²SCAN usually opens at the 4f levels, and was 4 to 8 times too narrow in our tests on five oxides.", "r²SCAN can choose the wrong magnetic order, or give one to a crystal that really has none."], "caution": "The crystal's structure or ground state is in some doubt; see the notes after the results.", "values": {"filled_shells": {"Eu 5d": {"electrons_per_atom": 1.1, "centre_eV": -2.92, "lower_mark_eV": -5.0, "upper_mark_eV": -1.0}, "Eu 4f": {"electrons_per_atom": 6.1, "centre_eV": -0.84, "lower_mark_eV": -1.7, "upper_mark_eV": -0.2}, "Cr 3d": {"electrons_per_atom": 3.9, "centre_eV": -3.79, "lower_mark_eV": -4.3, "upper_mark_eV": -2.7}, "O 2p": {"electrons_per_atom": 4.7, "centre_eV": -2.2, "lower_mark_eV": -4.4, "upper_mark_eV": -0.4}, "H 1s": {"electrons_per_atom": 0.3, "centre_eV": -5.08, "lower_mark_eV": -5.5, "upper_mark_eV": -3.4}}, "shares_within_0.3_eV_of_the_valence_band_top_percent": {"O 2p": 56, "Eu 4f": 42, "Eu 5d": 1, "Cr 3d": 1, "the rest": 1}, "shares_within_0.3_eV_of_the_conduction_band_bottom_percent": {"Eu 4f": 87, "O 2p": 10, "Eu 5d": 1, "Cr 3d": 1, "the rest": 1}, "shares_of_the_highest_filled_state_percent": {"O 2p": 51, "Eu 4f": 46, "the rest": 2}, "shares_of_the_lowest_empty_state_percent": {"Eu 4f": 94, "O 2p": 4, "Cr 3d": 1, "the rest": 2}, "other_spins_edge_below_the_valence_band_top_eV": 0.11, "other_spins_edge_above_the_conduction_band_bottom_eV": 2.22, "top_and_bottom_have_opposite_spins": false}, "structure": {"cell": {"a": 8.318, "b": 11.513, "c": 11.387, "beta": 132.95}, "sites": [["Eu", "4e", 0.2127, 0.0591, 0.3441], ["Eu", "4e", 0.2679, 0.5741, 0.1849], ["Cr", "4e", 0.1321, 0.1741, -0.0005], ["Cr", "4e", 0.4019, 0.6902, 0.5395], ["O", "4e", 0.0315, 0.5498, 0.9031], ["O", "4e", 0.0561, 0.5909, 0.6528], ["O", "4e", 0.0949, 0.1886, 0.439], ["O", "4e", 0.1277, 0.1706, 0.1406], ["O", "4e", 0.2148, 0.6197, 0.3679], ["O", "4e", 0.2977, 0.7418, 0.6096], ["O", "4e", 0.3715, 0.1283, 0.0772], ["O", "4e", 0.4002, 0.1015, 0.8255], ["O", "4e", 0.4805, 0.0092, 0.6266], ["O", "4e", 0.4969, 0.7003, 0.0115], ["H", "4e", 0.0404, 0.121, 0.6563], ["H", "4e", 0.4589, 0.5813, 0.8133]], "relaxed_in": "r²SCAN", "starting_structure": "a calculated one from the Materials Project"}, "ground_state": {"method": "r²SCAN", "program": "our DFT code", "energy_above_hull_meV_per_atom": 0, "magnetic_order": "ferromagnetic", "kind_of_order_is_decided_in_this_method": false}, "notes_on_the_results": {"notes": ["The remaining notes are on the crystal's structure and ground state.", "Its Eu has a moment of about 6 μB, which marks it as trivalent, or nearly so. The real trivalent ion has no moment in its ground state, since its orbital moment, which is left out here, cancels its spin. r²SCAN also puts its one empty majority-spin 4f level at or just above the Fermi level, which closes any real gap or makes it far too narrow.", "The magnetic order is undecided, since the lowest states are too close to rank with confidence."]}, "run_times": {"this_property": ["Our DFT code, r²SCAN single point with density of states (64 atoms, 48 k-points, 245-point k-mesh for the density of states, spin-polarised): 21 min on 16 vCPUs (AMD EPYC)."]}}